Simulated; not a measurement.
{"formula": "SrCuNiF6", "space_group": "C2", "property": "band gap and magnetic moments under pressure", "method": {"name": "r²SCAN+U (U = 2.4 eV on Ni), from cells of slightly less and more volume with the shape and atoms relaxed, at 0 K", "program": "dft", "known_error": "In our tests of r²SCAN on nine mostly stiff crystals without moments, the gap's dE/d ln V was on average 1.0 eV from the measured one and its dE/dP 7 meV per GPa, though a soft crystal's error per GPa can be many times that, and those tests say nothing of a magnet's slopes."}, "notes": ["The remaining notes are on the crystal's structure and ground state.", "r²SCAN+U can choose the wrong magnetic order, or give one to a crystal that really has none."], "caution": "The crystal's structure or ground state is in some doubt; see the notes after the results.", "values": {"gap_slope_with_pressure_meV_per_GPa": -15.3, "gap_slope_with_log_volume_eV": 1.09, "least_direct_gap_slope_with_log_volume_eV": 1.09, "log_moment_slope_with_log_volume": 0.02, "hydrostatic_bulk_modulus_GPa": 71.4}, "structure": {"cell": {"a": 5.41, "b": 8.868, "c": 5.253, "beta": 92.26}, "sites": [["Sr", "2a", 0, 0, 0], ["Cu", "2b", 0, 0.3266, 0.5], ["Ni", "2b", 0, 0.6634, 0.5], ["F", "4c", 0.1348, 0.4877, 0.7098], ["F", "4c", 0.1662, 0.8072, 0.7351], ["F", "4c", 0.1815, 0.1744, 0.6933]], "relaxed_in": "r²SCAN+U (U = 2.4 eV on Ni)", "starting_structure": "a calculated one from the Alexandria database"}, "ground_state": {"method": "r²SCAN+U", "program": "dft", "energy_above_hull_meV_per_atom": 42, "band_gap_eV": 1.3, "magnetic_order": "antiferromagnetic"}, "notes_on_the_results": {"notes": ["With 2% less and more volume (steps of 0.02 in ln V), and the shape and atoms relaxed, in the same magnetic order, the pressure changes by +1.49 and −1.36 GPa, which is a bulk modulus of 71.4 GPa. Each 1% of volume changes a by 0.29%, b by 0.24% and c by 0.47%, and the angles too.", "The r²SCAN+U gap changes by −20 meV when squeezed and by +24 meV when stretched, so dE/d ln V is 1.09 eV and dE/dP is −15.3 meV per GPa.", "The gap stays direct, so the least direct gap has nearly the same slope.", "The integral of the spin density's size, which is 0.34 μB per atom, changes by −0.03% when squeezed and by +0.03% when stretched, so d ln m/d ln V is 0.02.", "The remaining notes are on the crystal's structure and ground state.", "The crystal has moments on Cu, which has no U, and in our tests on such compounds the gap in r²SCAN+U was typically a third of HSE06's."]}, "run_times": {"this_property": ["r²SCAN+U relaxation in a fixed cell, 7 runs (18 atoms, 150 k-points, spin-polarised): from 34 s (1 step) to 57 s (5 steps) on 16 vCPUs (AMD EPYC), summing to 5.8 min.", "r²SCAN+U single point with band energies, 3 runs (18 atoms, 150 k-points, bands at 48 k-points, spin-polarised): 33 to 39 s each on 16 vCPUs (AMD EPYC), summing to 1.8 min.", "Together these used 2.0 vCPU-hours."]}}